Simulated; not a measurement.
{"formula": "K2VF5", "space_group": "Immm", "property": "Bader charges", "method": {"name": "r²SCAN+U (U = 1 eV on V), with Bader's analysis of the density", "program": "our DFT code", "known_error": "In our tests on over 100 crystals, our DFT code's and VASP's mean charges of an element differed by 0.01 e in the median, and by about 0.3 e at most, in perchlorates, where our DFT code's match a calculation with all the electrons."}, "notes": ["A Bader charge is not an oxidation state: in a salt it's usually smaller, and in an alloy it also counts how the atoms share the space.", "Our own script averages the atoms' charges, and gives any maximum of the density on a bond between two like atoms of a non-metal or metalloid to those atoms.", "The remaining notes are on the crystal's structure and ground state.", "In our tests on five chlorides and bromides, the gap in r²SCAN with a U was up to 1.5 eV too narrow. We have tested no fluoride, whose gap may be several eV too narrow.", "r²SCAN+U can choose the wrong magnetic order, or give one to a crystal that really has none."], "values": {"mean_charges_e": {"K": 0.9, "V": 2.12, "F": -0.79}, "mean_basin_volumes_Å3": {"K": 20.0, "V": 7.8, "F": 16.2}}, "structure": {"cell": {"a": 4.028, "b": 5.904, "c": 11.104}, "sites": [["K", "4i", 0, 0, 0.331], ["V", "2a", 0, 0, 0], ["F", "2b", 0, 0.5, 0.5], ["F", "8l", 0, 0.2275, 0.1235]], "relaxed_in": "r²SCAN+U (U = 1 eV on V)", "starting_structure": "a calculated one from the Alexandria database"}, "ground_state": {"method": "r²SCAN+U", "program": "our DFT code", "energy_above_hull_meV_per_atom": 5, "magnetic_order": "antiferromagnetic"}, "notes_on_the_results": {"notes": ["The basins leave out 2% of the cell, where the density is under 0.001 electrons per bohr³."]}, "run_times": {"this_property": ["Our DFT code, r²SCAN+U single point with Bader charges (16 atoms, 216 k-points, spin-polarised): 46 s on 16 vCPUs (Intel Xeon)."]}}